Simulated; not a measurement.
{"formula": "Rb3Nb2AsSe11", "space_group": "Cc", "property": "an insulator's optical gap, which is its quasiparticle gap less the exciton's binding", "method": {"name": "G₀W₀ with the Bethe–Salpeter equation, starting from the crystal as relaxed in r²SCAN+rVV10", "program": "dft", "as_run": ["Optical gap by G₀W₀ and the Bethe–Salpeter equation, in the DFT code, from r²SCAN's states on its structure from r²SCAN+rVV10. Spin–orbit coupling, phonons and the ions' screening are left out."], "by_quantity": ["optical gap: G₀W₀ and the Bethe–Salpeter equation, for the lowest exciton, which may be dark or indirect; estimated for the indirect exciton, with the direct one at 1.88 eV"], "in_general": "The lowest singlet exciton's binding energy is taken off G₀W₀'s gap from r²SCAN, which copper can make 1 eV too low. Spin–orbit coupling, phonons and the ions' screening are left out. The result missed 45 measured optical gaps above 3 eV by 0.4 eV on average, against HSE06's 0.8. It was 0.3 eV too high in d⁰ and f⁰ oxides under 5 eV, probably partly because our basis is incomplete, and averaged 0.3 too low above 5 eV. The DFT code calculates the quasiparticle levels and solves the equation. Our own scripts extrapolate both in k-points and basis, subtract the binding from the gap, and use the Wannier–Mott formula for an exciton that is too wide.", "caveats": ["No parameter was fitted to measurement, but r²SCAN is G₀W₀'s usual start here because it came nearest to measured gaps in tests, which may have included this crystal."]}, "notes": ["Optical gap by G₀W₀ and the Bethe–Salpeter equation, in the DFT code, from r²SCAN's states on its structure from r²SCAN+rVV10. Spin–orbit coupling, phonons and the ions' screening are left out."], "structure": {"cell": {"a": 15.099, "b": 13.216, "c": 10.045, "beta": 99.97}, "sites": [["Rb", "4a", 0, 0.0676, 0], ["Rb", "4a", 0.1114, 0.4211, 0.7562], ["Rb", "4a", 0.2482, 0.0783, 0.6703], ["Nb", "4a", 0.1993, 0.2283, 0.2735], ["Nb", "4a", 0.3822, 0.2957, 0.0871], ["As", "4a", 0.4641, 0.1577, 0.8219], ["Se", "4a", 0.0334, 0.168, 0.6738], ["Se", "4a", 0.0882, 0.3101, 0.0775], ["Se", "4a", 0.1176, 0.343, 0.4311], ["Se", "4a", 0.1298, 0.0792, 0.3315], ["Se", "4a", 0.2028, 0.2056, 0.0145], ["Se", "4a", 0.296, 0.4635, 0.0263], ["Se", "4a", 0.3052, 0.4059, 0.2493], ["Se", "4a", 0.3307, 0.2514, 0.4792], ["Se", "4a", 0.3679, 0.1613, 0.2927], ["Se", "4a", 0.3948, 0.3198, 0.8294], ["Se", "4a", 0.3943, 0.1, 0.0102]], "relaxed_in": "r²SCAN+rVV10", "starting_structure": "a measured one from the Crystallography Open Database"}, "values": {"optical_gap_by_G₀W₀_and_the_Bethe–Salpeter_equation_in_eV": "1.83 (estimated for the indirect exciton, with the direct one at 1.88 eV)", "energy_of_the_lowest_direct_exciton_by_G₀W₀_and_the_Bethe–Salpeter_equation_in_eV": 1.88, "excess_of_the_least_direct_gap_over_the_band_gap_by_G₀W₀_before_the_exciton_in_eV": 0.06, "binding_energy_of_the_exciton_that_the_optical_gap_counts_in_eV": 0.48, "band_gap_by_G₀W₀_before_the_exciton_in_eV": 2.31, "is_found_to_have_a_dark_or_weak_lowest_exciton_with_no_bright_line_within_0.4_eV_(counted_as_no_if_its_brightness_isn't_calculated)": false}, "notes_on_the_results": {"notes": ["Band gap by G₀W₀: 2.31 eV, indirect, from Γ to the zone-boundary point k = (1, 0, −0.5). The least direct gap is 2.36 eV, at a point near k = (0.67, 0, 0.42). Other k-points, in another valley or along a flat band, lie so near an edge in energy that whether the gap is direct is too close to tell. Taken at face value, the valence band is about as high at a point near k = (0.29, 0.03, 0.32) as at Γ, and the conduction band is 0.05 eV higher at a point near k = (0.29, 0.49, −0.43) than at the zone-boundary point k = (1, 0, −0.5). Here k is in the reciprocal axes of the conventional cell.", "On r²SCAN's bands, all moved by one shift, the equation binds the lowest singlet exciton by 0.49 eV below the least direct gap, with an electronic permittivity of 5.96 in the random-phase approximation, after numerical corrections to the 0.48 and 0.48 eV that meshes of 8 and 12 k-points give. On G₀W₀'s own levels, by a run on a coarse mesh, that becomes 0.48 eV.", "The lowest singlet is bright.", "Optical gap: 1.83 eV, with a numerical error of about 0.06 eV. That is an estimate of the indirect exciton's energy. Only the direct exciton is calculated, which lies at 1.88 eV, and the indirect one is taken to be bound as strongly. A compact exciton gains less from an indirect gap, so the real edge may lie somewhat higher. Light makes an indirect exciton only with a phonon, so absorption begins weakly."], "on_the_method": {"caveats": ["Optical gap: 1.83 eV, with a numerical error of about 0.06 eV. That is an estimate of the indirect exciton's energy."], "uncertainty_of_the_calculation": {"optical gap": "0.06 eV"}}}, "run_times": {"this_calculation": ["G₀W₀@r²SCAN quasiparticle energies with their ground state, 3 runs (34 atoms): from 36 s (1 k-point, 2,656 bands, 105 eV screening cutoff) to 50 s (1 k-point, 2,485 bands, 100 eV screening cutoff) on 16 vCPUs (AMD EPYC), summing to 2.2 min.", "G₀W₀@r²SCAN quasiparticle energies with their ground state, 3 runs (34 atoms): from 78 s (1 k-point, 4,994 bands, 165 eV screening cutoff) to 5.0 min (1 k-point, 9,641 bands, 260 eV screening cutoff) on 60 vCPUs (AMD EPYC), summing to 9.1 min.", "r²SCAN single point (34 atoms, 12 k-points): 32 s on 4 vCPUs (AMD EPYC).", "r²SCAN single point (34 atoms, 45 k-points): 43 s on 16 vCPUs (AMD EPYC).", "r²SCAN single point with band energies, 6 runs (34 atoms): from 34 s (45 k-points, bands at 8 k-points) to 2.5 min (12 k-points, bands at 47 k-points) on 16 vCPUs, summing to 9.1 min.", "r²SCAN DFPT permittivity and Born charges with their ground state (34 atoms, 24 k-points, 64-point k-mesh for the field's response in a reduced basis): 19 min on 16 vCPUs (AMD EPYC).", "BSE@r²SCAN singlet and triplet excitons with their ground state and RPA screening, 3 runs (34 atoms, 38 valence and 12 conduction bands, 793 empty bands in the screening, 50 eV screening cutoff): from 5.7 min to 12 min (both of those: 2×2×2 k-mesh) on 16 vCPUs, summing to 27 min.", "BSE@r²SCAN singlet and triplet excitons with their ground state and RPA screening (34 atoms, 2×2×2 k-mesh, 60 valence and 47 conduction bands, 2,587 empty bands in the screening, 110 eV screening cutoff): 45 min on 32 vCPUs (Intel Xeon).", "BSE@G₀W₀@r²SCAN singlet exciton with its quasiparticle energies and ground state (34 atoms, 2×2×2 k-mesh, 38 valence and 12 conduction bands, 2,241 empty bands in the screening, 100 eV screening cutoff): 1.8 h on 32 vCPUs (Intel Xeon).", "Together these used 107 vCPU-hours."]}}